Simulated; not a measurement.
{"formula": "Sr2IrZn7", "space_group": "P-4m2", "property": "Bader charges", "method": {"name": "r²SCAN, with Bader's analysis of the density", "program": "our DFT code", "known_error": "In our tests on over 100 crystals, our DFT code's and VASP's mean charges of an element differed by 0.01 e in the median, and by about 0.3 e at most, in perchlorates, where our DFT code's match a calculation with all the electrons."}, "notes": ["Sites are numbered by element in the order of the structure's list, and are given only where an element's atoms differ by 0.05 e or more.", "A Bader charge is not an oxidation state: in a salt it's usually smaller, and in an alloy it also counts how the atoms share the space.", "Our own script averages the atoms' charges, and gives any maximum of the density on a bond between two like atoms of a non-metal or metalloid to those atoms.", "Electrons between the atoms, as in an electride, count as an atom's unless the density has a maximum there.", "The values leave out spin–orbit coupling."], "structure": {"cell": {"a": 4.207, "c": 10.995}, "sites": [["Sr", "2g", 0, 0.5, 0.2449], ["Ir", "1a", 0, 0, 0], ["Zn", "1b", 0.5, 0.5, 0], ["Zn", "1c", 0.5, 0.5, 0.5], ["Zn", "1d", 0, 0, 0.5], ["Zn", "2g", 0, 0.5, 0.6325], ["Zn", "2g", 0, 0.5, 0.8724]], "relaxed_in": "r²SCAN", "starting_structure": "a calculated one from the Alexandria database"}, "values": {"mean_charges_e": {"Sr": 1.37, "Ir": -1.16, "Zn": -0.23}, "charges_of_unlike_sites_e": {"Zn1": 0.07, "Zn2": -0.21, "Zn3": -0.23, "Zn4": -0.45, "Zn5": -0.16}, "mean_basin_volumes_Å3": {"Sr": 18.7, "Ir": 25.9, "Zn": 18.7}}, "ground_state": {"method": "r²SCAN", "program": "our DFT code", "energy_above_hull_meV_per_atom": 75, "magnetic_order": "none"}, "run_times": {"this_property": ["Our DFT code, r²SCAN single point with Bader charges (10 atoms, 432 k-points): 44 s on 4 vCPUs (AMD EPYC)."]}}